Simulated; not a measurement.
{"material": "amorphous SiO₂/largely crystalline HfO₂ with an oxide layer of 50% Bi and 50% Sc, at 3.6×10¹⁴ cations/cm²", "family": "thinner and thicker dipole layers between amorphous silica and largely crystalline hafnia", "design": {"dopant": "Sc", "codopant": "Bi", "share": 50, "cations": 4}, "added_cations_1e14_per_cm2": {"Bi": 1.81, "Sc": 1.81}, "method": "Learned potentials made this structure. NEP89 quenched the two films, and PET-MAD relaxed them, and then, with every mass set to 25 u, melted the middle of the stack at 5000 K, held it at 3200 K for 4.5 ps, cooled it to 1400 K in 9 ps and then to 100 K, and relaxed it. r²SCAN at 500 eV (PAW, Γ point, dipole correction) then relaxed it for up to 12 steps, towards 0.12 eV/Å. Atoms tagged 0 stayed where the potentials put them, and those tagged 2 moved as one body. The undoped stacks' and crystalline oxides' values were calculated beforehand in the DFT code, with the same PAW files. A threshold shift is the vacuum step of a blank, which is the same stack with a layer of HfO₂, less this stack's. The blank's layer has as many cations as this one. What HSE06 adds to the blank is taken from a blank with eight. No cell was tested for whether bonds still join the silica to the hafnia.", "check_against_measurements": "At this dose the method failed its check. With La, Al and Y, mean shifts from the blank were 0.165 V off, where predicting no shift gives 0.166, though the three came out in the measured order. From the stack with no layer, which wasn't the check's zero, they were 0.05 V off. The measured values were interpolated or scaled from other doses, and the other elements and quantities are unchecked at this one. No measured shift was compared for Bi. Measured with Sc alone, in other stacks: −0.05 V for a whole film of its oxide, with fixed charge taken out (Adachi et al., ECS Transactions 11(4), 157, 2007).", "limits": "There is no silicon channel, gate metal or fixed charge, and the layer was put at the interface by hand. The potentials have no explicit long-range electrostatics. PET-MAD's energies favour large dipoles more than r²SCAN's do, so it probably exaggerates differences between layers. The slab's free faces can set its gap. The melt's height is fixed by an assumed volume for each oxide, which the added thickness mostly repeats.", "note": "This is one small glass. Its step scatters from glass to glass by 0.6 to 1.2 V, depending on the layer, so only the mean of many is a prediction. A state's shares are as the DFT code divides it among the atoms, and another division would give other shares.", "zero_of_the_shifts": "The blank only adds HfO₂ to HfO₂, which should shift nothing, yet its vacuum step lies 0.21 ± 0.05 V from that of the stack with no layer, for an unknown cause. So the zero of these shifts is unsure by about that much, and those from the blank were mostly more negative than the measured ones.", "threshold_shift_of_all_cells_V": {"mean": -0.332, "standard_error": 0.062, "cells": 126, "mean_from_the_stack_with_no_layer": -0.119}, "r2SCAN": {"vacuum_step_hafnia_less_silica_eV": -1.406, "slab_gap_eV": 3.878, "highest_filled_state_shares": {"O": 0.95, "Si": 0.0, "Hf": 0.05, "Sc": 0.0, "Bi": 0.0}, "lowest_empty_state_shares": {"O": 0.4, "Si": 0.03, "Hf": 0.01, "Sc": 0.06, "Bi": 0.5}, "threshold_shift_V": 0.743, "largest_force_left_eV_per_angstrom": 0.107, "dopants": {"Bi": {"effective_coordination_number": 4.42, "oxygen_bond_angstrom": 2.252, "share_of_its_oxygens_on_Si": 0.89, "share_of_its_oxygens_on_Hf": 0.33}, "Sc": {"effective_coordination_number": 4.53, "oxygen_bond_angstrom": 2.055, "share_of_its_oxygens_on_Si": 0.8, "share_of_its_oxygens_on_Hf": 0.4}}, "Si_O_Si_bridges": 40, "oxygens_on_one_Si": 16, "O_O_bonds": 0}, "structure_from_the_learned_potentials": {"cell_angstrom": [10.5, 10.5, 28.0], "elements": "O O O O O O O O O Si O O Si Si O Si Si Si O O O O O O O Si O O O O O Si O O O O O O O O O O Si Si Si O Si O O O Si O O O Si Si O O Si Si Si O Si O Si Si O O Si O Si Si O Hf O O Hf Hf Hf O O Hf Hf O O O O Hf O O O O Hf Hf Hf Hf Hf O O O O Hf Hf O O O Hf O Hf O O O Hf Hf O O Hf O O Hf O Hf O O O Hf Hf O O O O O O Hf O O O O O O O O O O O O Sc O O O Bi O Bi Sc", "tags": "0110111011010100010100100010011100100001110011011111110100010000010011112111221212211112112211111122211222221222112122222212122111112212221211111111111111", "positions_angstrom": [[2.528, 2.356, 7.818], [8.451, 6.891, 14.668], [9.74, 0.671, 10.631], [9.384, 2.866, 5.545], [5.586, 3.119, 12.443], [9.621, 3.36, 11.073], [7.599, 7.55, 17.487], [5.701, 1.542, 8.203], [4.351, 1.921, 10.528], [2.226, 8.259, 9.837], [9.777, 0.232, 5.815], [9.759, 5.984, 12.182], [1.121, 2.605, 8.592], [0.024, 1.991, 11.152], [4.651, 5.591, 5.275], [5.046, 5.304, 8.43], [5.757, 1.38, 6.59], [10.002, 9.735, 9.822], [10.267, 6.33, 7.631], [7.496, 4.556, 11.633], [6.161, 8.542, 7.933], [0.676, 4.146, 8.435], [4.596, 8.487, 12.628], [8.3, 8.687, 6.263], [2.06, 7.514, 8.416], [2.782, 2.344, 6.199], [2.388, 7.476, 13.823], [6.246, 7.569, 5.49], [6.214, 5.723, 7.398], [9.171, 8.617, 10.636], [1.119, 9.48, 9.873], [9.082, 4.898, 11.226], [2.756, 3.814, 5.511], [6.211, 10.37, 6.116], [6.962, 2.185, 10.452], [10.495, 1.789, 7.751], [9.468, 9.701, 8.269], [2.093, 6.323, 6.106], [4.251, 1.66, 5.977], [3.747, 8.88, 9.558], [1.263, 2.186, 10.12], [6.111, 8.88, 10.451], [6.706, 8.83, 6.436], [8.045, 3.649, 6.132], [9.843, 6.666, 15.467], [5.088, 0.552, 12.719], [3.29, 5.213, 6.094], [6.909, 7.238, 12.311], [0.618, 1.939, 12.639], [4.983, 6.611, 9.413], [1.742, 2.946, 13.301], [5.446, 3.998, 9.311], [7.135, 9.626, 12.878], [3.936, 9.311, 15.103], [1.117, 7.121, 7.145], [7.146, 2.939, 11.868], [1.428, 1.684, 5.551], [7.371, 4.934, 5.303], [9.78, 4.975, 8.397], [4.457, 1.881, 12.163], [6.162, 5.963, 5.792], [6.855, 2.518, 6.155], [9.676, 9.382, 6.699], [8.59, 4.231, 7.572], [10.389, 1.69, 6.119], [5.218, 8.248, 9.253], [3.717, 4.89, 7.624], [0.492, 8.458, 6.453], [6.094, 8.705, 12.038], [9.098, 5.485, 9.743], [5.579, 2.39, 9.562], [3.825, 8.064, 14.034], [3.561, 9.054, 22.725], [0.392, 4.03, 16.23], [0.035, 5.31, 19.138], [3.559, 5.711, 19.052], [1.812, 2.654, 22.294], [1.813, 7.903, 22.292], [3.601, 9.543, 17.213], [7.064, 6.613, 22.661], [3.564, 0.071, 19.038], [3.561, 5.239, 21.194], [5.312, 7.902, 22.293], [1.388, 3.025, 14.874], [6.234, 1.765, 15.167], [3.166, 2.22, 13.025], [2.169, 8.175, 17.613], [0.066, 10.489, 21.194], [10.333, 7.839, 18.622], [1.861, 0.206, 17.017], [0.06, 3.804, 22.718], [5.311, 9.369, 20.905], [0.281, 9.343, 17.417], [5.397, 1.592, 18.59], [5.363, 6.385, 18.535], [6.64, 6.806, 15.57], [7.507, 3.106, 14.914], [5.32, 0.253, 17.01], [0.063, 6.615, 22.661], [3.564, 1.364, 22.667], [1.813, 4.118, 20.903], [6.964, 9.456, 17.404], [1.694, 6.417, 18.537], [8.815, 9.373, 20.901], [1.815, 1.391, 20.713], [8.816, 6.644, 20.707], [8.812, 2.652, 22.287], [0.063, 9.056, 22.718], [8.985, 1.678, 18.169], [7.06, 3.802, 22.714], [5.309, 1.39, 20.707], [7.064, 1.363, 22.658], [8.886, 6.385, 18.62], [1.96, 1.557, 18.584], [5.312, 6.641, 20.709], [0.109, 0.275, 19.011], [5.311, 2.652, 22.288], [8.812, 4.121, 20.9], [8.818, 1.393, 20.705], [0.062, 5.238, 21.192], [1.815, 6.64, 20.709], [7.063, 10.486, 21.192], [10.378, 8.143, 15.845], [3.562, 3.805, 22.72], [1.872, 4.38, 12.581], [7.062, 5.238, 21.192], [3.562, 10.487, 21.198], [0.354, 2.663, 17.923], [8.993, 2.874, 16.22], [1.73, 5.151, 17.077], [7.149, 2.473, 18.24], [6.62, 8.9, 15.471], [1.815, 9.367, 20.901], [8.814, 7.905, 22.289], [5.768, 5.587, 16.823], [3.562, 6.613, 22.664], [0.063, 1.363, 22.664], [5.31, 4.119, 20.898], [5.106, 8.272, 17.889], [7.063, 9.054, 22.718], [7.111, 5.496, 19.138], [6.92, 0.032, 19.099], [0.313, 5.636, 14.692], [4.89, 6.866, 14.489], [9.427, 5.671, 16.739], [2.0, 7.258, 11.069], [1.325, 6.229, 12.688], [8.846, 10.422, 17.128], [6.693, 4.924, 14.37], [3.656, 2.557, 18.334], [5.553, 5.548, 12.706], [8.04, 2.449, 13.101], [8.921, 8.254, 12.682], [5.733, 10.497, 14.506]]}, "structure_after_r2SCAN": {"cell_angstrom": [10.5, 10.5, 28.0], "elements": "O O O O O O O O O Si O O Si Si O Si Si Si O O O O O O O Si O O O O O Si O O O O O O O O O O Si Si Si O Si O O O Si O O O Si Si O O Si Si Si O Si O Si Si O O Si O Si Si O Hf O O Hf Hf Hf O O Hf Hf O O O O Hf O O O O Hf Hf Hf Hf Hf O O O O Hf Hf O O O Hf O Hf O O O Hf Hf O O Hf O O Hf O Hf O O O Hf Hf O O O O O O Hf O O O O O O O O O O O O Sc O O O Bi O Bi Sc", "tags": "0110111011010100010100100010011100100001110011011111110100010000010011112111221212211112112211111122211222221222112122222212122111112212221211111111111111", "positions_angstrom": [[2.528, 2.356, 7.818], [8.788, 6.744, 14.705], [9.806, 0.639, 10.643], [9.384, 2.866, 5.545], [5.818, 2.953, 12.51], [9.781, 3.31, 11.106], [8.016, 7.345, 17.527], [5.701, 1.542, 8.203], [4.532, 1.823, 10.592], [2.263, 8.261, 9.834], [9.777, 0.232, 5.815], [9.963, 5.904, 12.19], [1.121, 2.605, 8.592], [0.149, 1.921, 11.162], [4.651, 5.591, 5.275], [5.046, 5.304, 8.43], [5.757, 1.38, 6.59], [10.049, 9.717, 9.808], [10.267, 6.33, 7.631], [7.671, 4.454, 11.698], [6.161, 8.542, 7.933], [0.676, 4.146, 8.435], [4.856, 8.298, 12.701], [8.3, 8.687, 6.263], [2.06, 7.514, 8.416], [2.782, 2.344, 6.199], [2.728, 7.205, 13.874], [6.246, 7.569, 5.49], [6.214, 5.723, 7.398], [9.262, 8.569, 10.624], [1.167, 9.489, 9.847], [9.236, 4.836, 11.252], [2.756, 3.814, 5.511], [6.211, 10.37, 6.116], [7.104, 2.195, 10.392], [10.495, 1.789, 7.751], [9.468, 9.701, 8.269], [2.093, 6.323, 6.106], [4.251, 1.66, 5.977], [3.788, 8.878, 9.566], [1.342, 2.142, 10.095], [6.19, 8.783, 10.467], [6.706, 8.83, 6.436], [8.045, 3.649, 6.132], [10.188, 6.48, 15.478], [5.256, 0.394, 12.805], [3.29, 5.213, 6.094], [7.161, 7.119, 12.284], [0.805, 1.813, 12.623], [4.98, 6.598, 9.417], [1.943, 2.82, 13.266], [5.457, 3.989, 9.315], [7.357, 9.508, 12.859], [4.257, 9.1, 15.17], [1.117, 7.121, 7.145], [7.349, 2.818, 11.865], [1.428, 1.684, 5.551], [7.371, 4.934, 5.303], [9.78, 4.975, 8.397], [4.674, 1.736, 12.216], [6.162, 5.963, 5.792], [6.855, 2.518, 6.155], [9.676, 9.382, 6.699], [8.59, 4.231, 7.572], [10.389, 1.69, 6.119], [5.251, 8.227, 9.267], [3.717, 4.89, 7.624], [0.492, 8.458, 6.453], [6.312, 8.568, 12.04], [9.138, 5.435, 9.779], [5.668, 2.386, 9.569], [4.135, 7.851, 14.116], [3.994, 8.79, 22.772], [0.732, 3.847, 16.272], [0.445, 5.066, 19.166], [3.978, 5.449, 19.091], [2.244, 2.39, 22.342], [2.245, 7.639, 22.339], [4.021, 9.294, 17.279], [7.496, 6.349, 22.708], [3.989, -0.183, 19.094], [3.994, 4.975, 21.241], [5.745, 7.638, 22.34], [1.636, 2.877, 14.848], [6.653, 1.544, 15.218], [3.373, 2.109, 13.044], [2.585, 7.938, 17.678], [0.498, 10.225, 21.241], [10.757, 7.611, 18.674], [2.288, -0.029, 17.075], [0.492, 3.54, 22.765], [5.743, 9.105, 20.952], [0.712, 9.106, 17.467], [5.819, 1.325, 18.649], [5.782, 6.135, 18.59], [7.0, 6.606, 15.629], [7.863, 2.923, 14.923], [5.723, 0.022, 17.046], [0.495, 6.351, 22.708], [3.996, 1.1, 22.714], [2.245, 3.854, 20.95], [7.401, 9.247, 17.401], [2.12, 6.167, 18.575], [9.247, 9.109, 20.948], [2.247, 1.127, 20.76], [9.248, 6.38, 20.754], [9.244, 2.388, 22.335], [0.496, 8.792, 22.766], [9.418, 1.44, 18.214], [7.492, 3.538, 22.761], [5.741, 1.126, 20.754], [7.496, 1.099, 22.705], [9.307, 6.171, 18.666], [2.382, 1.315, 18.63], [5.744, 6.377, 20.756], [0.534, 0.038, 19.06], [5.743, 2.388, 22.335], [9.244, 3.857, 20.947], [9.25, 1.129, 20.752], [0.494, 4.974, 21.24], [2.247, 6.376, 20.756], [7.495, 10.222, 21.239], [10.775, 7.927, 15.886], [3.995, 3.541, 22.768], [2.035, 4.238, 12.508], [7.494, 4.974, 21.24], [3.995, 10.223, 21.245], [0.776, 2.423, 17.931], [9.347, 2.681, 16.238], [2.112, 4.956, 17.074], [7.577, 2.205, 18.33], [6.984, 8.713, 15.486], [2.248, 9.103, 20.948], [9.246, 7.641, 22.336], [6.194, 5.341, 16.88], [3.994, 6.349, 22.712], [0.495, 1.099, 22.712], [5.742, 3.855, 20.945], [5.519, 8.002, 17.89], [7.495, 8.79, 22.765], [7.544, 5.27, 19.187], [7.323, -0.259, 19.141], [0.622, 5.446, 14.673], [5.235, 6.693, 14.582], [9.8, 5.478, 16.757], [2.045, 7.287, 11.092], [1.554, 6.1, 12.692], [9.28, 10.202, 17.162], [7.036, 4.749, 14.402], [4.08, 2.301, 18.398], [5.827, 5.408, 12.775], [8.282, 2.294, 13.061], [9.152, 8.166, 12.66], [6.042, 10.308, 14.544]]}, "run_times": ["melt and quench of 2 cells with the learned potential PET-MAD, 64 runs (154 atoms): 2,175 to 4,203 s each on 4 vCPUs (AMD EPYC, Intel Xeon).", "r²SCAN relaxation, 128 runs (154 atoms): 75 to 1,168 s each on 16 vCPUs (AMD EPYC, Intel Xeon).", "HSE06 single point, 4 runs (154 atoms): 345 to 671 s each on 16 vCPUs (AMD EPYC, Intel Xeon)."]}